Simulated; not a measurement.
{"formula": "Sc2Mo3Si4", "space_group": "Pnma", "property": "orbital make-up of the electronic states", "method": {"name": "r²SCAN, with Löwdin's projections of the states", "program": "our DFT code", "known_error": "In our tests on 61 crystals, our DFT code and VASP agreed within 0.05 eV on a centre and 1 point on a share nine times in ten, but another choice of orbitals often changes a share by 10 to 60% of itself, and typically moves a centre by 0.1 eV, or by 0.3 for an early metal's d and 0.7 for a metal's p."}, "notes": ["Our DFT code projects the states on free atoms' orbitals, made orthogonal by Löwdin's method, and our own script averages over energy, so counts and shares are approximate.", "A shell's centre is the mean energy of the middle 80% of its filled states, over all its element's atoms, and its marks are the means around their 10% and 90% points. Its count includes its share of the bonds, so a formally empty shell has one too.", "Energies are from the Fermi level, and states are counted down to −17 eV. A shell may have gaps between its marks, so its centre is a mean and needn't be a level. Weight in a distant band can pull a mark far out, and the centre too.", "Densities of states are of both spins, and are converged to about 5%, except beside narrow peaks and in dips. Those at the Fermi level are averaged over about 0.1 eV, so beside a steep edge they take in its tail.", "The rest of the states lies in shells that aren't named, such as most elements' outer s, or in no orbital, as between the atoms. Most metals' empty p shells aren't projected on, so their neighbours' counts and shares take in part of that weight.", "The d shell of Sc is wide enough to take in part of the neighbours' states, so its weight in the filled states and at the Fermi level can be too high."], "caution": "The crystal's structure or ground state is in some doubt; see the notes after the results.", "values": {"filled_shells": {"Sc 3d": {"electrons_per_atom": 2.0, "centre_eV": -2.46, "lower_mark_eV": -6.5, "upper_mark_eV": -0.7}, "Mo 4d": {"electrons_per_atom": 5.5, "centre_eV": -2.73, "lower_mark_eV": -6.1, "upper_mark_eV": -0.7}, "Si 3p": {"electrons_per_atom": 2.8, "centre_eV": -3.74, "lower_mark_eV": -6.7, "upper_mark_eV": -1.8}}, "states_at_the_fermi_level_per_eV_per_atom": 0.26, "mean_states_per_eV_per_atom_in_ranges_from_the_fermi_level": {"−1.5 to 0 eV": 0.46, "−0.3 to 0 eV": 0.43, "0 to 0.3 eV": 0.26, "0 to 1.5 eV": 0.56}, "shares_at_the_fermi_level_percent": {"Mo 4d": 62, "Sc 3d": 22, "Si 3p": 9, "the rest": 7}, "states_at_the_fermi_level_per_eV_per_atom_of_its_element": {"Sc 3d": 0.25, "Mo 4d": 0.48, "Si 3p": 0.054}}, "structure": {"cell": {"a": 6.539, "b": 12.628, "c": 6.774}, "sites": [["Sc", "8d", 0.0032, 0.0929, 0.1697], ["Mo", "4c", 0.1651, 0.25, 0.4943], ["Mo", "8d", 0.1708, 0.6236, 0.3334], ["Si", "4c", 0.0329, 0.25, 0.8749], ["Si", "4c", 0.299, 0.25, 0.1383], ["Si", "8d", 0.1642, 0.0449, 0.5372]], "relaxed_in": "r²SCAN", "starting_structure": "a calculated one from the Materials Project"}, "ground_state": {"method": "r²SCAN", "program": "our DFT code", "energy_above_hull_meV_per_atom": 0, "magnetic_order": "none"}, "notes_on_the_results": {"notes": ["Within 1.5 eV of the Fermi level the density of states, per eV and atom and averaged over about 0.1 eV, is highest (0.86) at the upper end of that range. Within 1.5 eV of the Fermi level it is lowest (0.22) at +0.05 eV.", "The remaining notes are on the crystal's structure and ground state.", "Learned potentials relaxed some other structures of this formula and put them higher, and DFT didn't calculate them, so one may still be lower."]}, "run_times": {"this_property": ["Our DFT code, r²SCAN single point with density of states (36 atoms, 108 k-points, 600-point k-mesh for the density of states): 2.0 min on 16 vCPUs (AMD EPYC)."]}}